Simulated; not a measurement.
{"formula": "BaRh2P2", "space_group": "I4/mmm", "property": "electric field gradients and quadrupole couplings", "method": {"name": "r²SCAN", "program": "dft", "known_error": "In our tests on 74 crystals, 83 quadrupole couplings of various elements lay typically 10% from the measured ones, and within 25% four times in five, though small ones can be far off."}, "notes": ["The gradients are for atoms at rest. Vzz is the tensor's principal value of largest size. A coupling is the size of eQVzz/h, for the isotope's tabulated quadrupole moment Q (Stone, IAEA, INDC(NDS)-0833, 2021)."], "caution": "Some of these results are doubtful; see the notes after them.", "structure": {"cell": {"a": 3.937, "c": 12.796}, "sites": [["Ba", "2a", 0, 0, 0], ["Rh", "4d", 0, 0.5, 0.25], ["P", "4e", 0, 0, 0.3496]], "relaxed_in": "r²SCAN", "starting_structure": "a calculated one from the Materials Project"}, "values": {"sites": {"Ba": {"Vzz_1e21_V_per_m2": -8.66, "asymmetry": 0.0, "Vzz_axis": "along c", "isotope": "137Ba", "quadrupole_coupling_size_MHz": 49.4, "highest_NQR_line_MHz": 24.7}, "Rh": {"Vzz_1e21_V_per_m2": null}, "P": {"Vzz_1e21_V_per_m2": -2.61, "asymmetry": 0.0}}}, "ground_state": {"method": "r²SCAN", "program": "dft", "energy_above_hull_meV_per_atom": 0, "magnetic_order": "none"}, "notes_on_the_results": {"notes": ["In 10²¹ V/m², Vzz comes out as +0.21 (asymmetry 0.00) at Rh. That isn't given as a value, since it changes much with the k-points.", "At P, a coarser mesh of k-points may change the gradient by up to a quarter, or by 0.04 × 10²¹ V/m² where it is small."]}, "run_times": {"this_property": ["r²SCAN single point with electric field gradients, 2 runs (5 atoms): 14 s (1,944 k-points) and 24 s (3,969 k-points) on 4 vCPUs (Intel Xeon)."]}}